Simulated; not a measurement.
{"formula": "AlSiPS", "space_group": "P3m1", "property": "relaxed structure and formation energy", "method": {"name": "r²SCAN+rVV10", "program": "dft", "known_error": "On layered crystals in our tests, it missed measured formation enthalpies by 0.08 eV per atom and volumes by 1.9% on average. Its competing phases and elements may have used any of our builds. Put on one zero, their energies agreed within 0.13 meV per atom in nine of ten, but about one magnetic run in fifty ended in another state."}, "notes": ["The hull is built from a list of measured and predicted phases of these elements, in the same method. Most of those were relaxed by a learned potential and then loosely by DFT, which in a few left the potential's cell as it was.", "Our list of phases has no other structure of this formula, so none was compared.", "The gap in r²SCAN+rVV10 is typically 20 to 30% too narrow, by our tests."], "values": {"formation_energy_eV_per_atom": -0.594, "energy_above_hull_meV_per_atom": 110, "cohesive_energy_eV_per_atom": 4.39, "band_gap_eV": 1.25, "gap_is_direct": false, "least_direct_gap_eV": 2.27, "density_g_per_cm3": 2.29, "volume_Å3_per_atom": 21.39, "magnetic_order": "none", "dimensions_of_bonding": 2, "is_polar": true, "nearest_neighbours_Å": {"Si–P": 2.28, "Al–S": 2.29}, "neighbours": {"Al": "3 S at 2.29 Å and 1 Si at 2.44 Å [AlS₃Si tetrahedron, angles 102 to 117°]", "Si": "3 P at 2.28 Å and 1 Al at 2.44 Å [SiP₃, with angles of 102°]", "P": "3 Si at 2.28 Å", "S": "3 Al at 2.29 Å"}, "shortest_distances_of_other_pairs_Å": {"Al–Al": 3.55, "Si–Si": 3.55}, "lowest_mixture_of_other_formulas": [{"formula": "Al2S3", "space_group": "I4_1/amd", "share_of_atoms": 0.417, "formation_energy_eV_per_atom": -1.26, "structure_is_from": "the Materials Project"}, {"formula": "SiP", "space_group": "Cmc2_1", "share_of_atoms": 0.333, "formation_energy_eV_per_atom": -0.172, "structure_is_from": "the Materials Project"}, {"formula": "AlP", "space_group": "F-43m", "share_of_atoms": 0.167, "formation_energy_eV_per_atom": -0.729, "structure_is_from": "the Materials Project"}, {"formula": "Si", "share_of_atoms": 0.083}], "energy_above_that_mixture_meV_per_atom": 110}, "structure": {"cell": {"a": 3.554, "c": 7.82}, "sites": [["Al", "1a", 0, 0, 0], ["Si", "1a", 0, 0, 0.3121], ["P", "1b", "1/3", "2/3", 0.4399], ["S", "1c", "2/3", "1/3", 0.8691]], "relaxed_in": "r²SCAN+rVV10", "before_relaxation": {"source": "a calculated one from the Alexandria database", "space_group": "P3m1", "cell": {"a": 3.57, "c": 8.85}, "sites": [["Al", "1a", 0, 0, 0], ["Si", "1a", 0, 0, 0.2767], ["P", "1b", "1/3", "2/3", 0.391], ["S", "1c", "2/3", "1/3", 0.8816]]}}, "notes_on_the_results": {"notes": ["DFT reaches this structure both by itself and after a learned potential has taken the relaxation's first steps. No distortion of lower symmetry was looked for, except any that an order of spins or orbitals brings, so the crystal may be unstable against one.", "Through its 3 S, Al shares corners with 6 Al (Al–S–Al 102°). Through its 3 P, Si shares corners with 6 Si (Si–P–Si 102°).", "The strongest bonds, judged by their lengths, form layers, and the shortest contact between those is P–S at 3.93 Å.", "The formation energy is relative to fcc Al, diamond Si, black P (measured enthalpies usually start from red P or else from white P, which lies higher) and orthorhombic S₈.", "No moments survive from a start with parallel spins.", "The band gap is indirect, from A to L. The least direct gap lies at a point near k = (0.32, 0, 0.21). Here k is in the reciprocal axes of the conventional cell."]}, "run_times": {"relaxation_and_ground_state": ["The learned potential PET-MAD, first guess at the structure, which DFT may not use (4 atoms): 13 s on 4 vCPUs (AMD EPYC).", "r²SCAN+rVV10 single point, 2 runs (4 atoms, 144 k-points, spin-polarised): 6 s each on 4 vCPUs (AMD EPYC).", "r²SCAN+rVV10 relaxation, 4 runs (4 atoms): from 8 s (72 k-points, 7 steps) to 9 s (144 k-points, 7 steps) on 4 vCPUs (AMD EPYC), summing to 33 s.", "r²SCAN+rVV10 single point with band energies, 4 runs (4 atoms, 144 k-points): from 5 s (bands at 15 k-points) to 8 s (bands at 102 k-points) on 4 vCPUs (AMD EPYC), summing to 24 s.", "Together these used 5.5 vCPU-minutes."]}}